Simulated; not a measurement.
{"formula": "KNbO3", "space_group": "Pm-3m", "property": "the elastic constants, and the bulk, shear and Young's moduli", "method": {"name": "small strains, starting from the crystal as relaxed in optB88-vdW", "program": "VASP 6.6.1", "run_in": "optB88-vdW", "as_run": ["VASP strained the relaxed crystal, in optB88-vdW."], "in_general": "The cell is strained slightly along each independent direction, its atoms are relaxed, and the elastic constants are read from the stresses, in the ground state's own method and magnetic order. The moduli are Hill's means for a dense polycrystal at 0 K. They say how a perfect crystal gives at first, and nothing of when it yields or breaks. Our DFT code, VASP or ABINIT gives the forces and stresses, and our own scripts fit the constants to them. Outside our DFT code they also relax the atoms, and they correct VASP's stress for its cutoff."}, "notes": ["VASP strained the relaxed crystal, in optB88-vdW."], "structure": {"cell": {"a": 4.015}, "sites": [["K", "1a", 0, 0, 0], ["Nb", "1b", 0.5, 0.5, 0.5], ["O", "3c", 0, 0.5, 0.5]], "relaxed_in": "optB88-vdW", "starting_structure": "a calculated one from the Materials Project"}, "values": {"bulk_modulus_in_GPa": 183, "shear_modulus_in_GPa": 117, "Young's_modulus_in_GPa": 290}, "notes_on_the_results": {"notes": ["Elastic constants in GPa (atoms relaxed under strains of about 1%): C₁₁ = 399, C₁₂ = 75.0, C₄₄ = 94.6.", "A polycrystal, by Hill's mean: bulk modulus 183 GPa, shear modulus 117 GPa, Young's modulus 290 GPa, Poisson's ratio 0.24."]}, "run_times": {"this_calculation": ["The learned potential PET-OMat, finite-difference Hessian to precondition DFT's relaxation, 2 runs (5 atoms): 1 s each on 4 vCPUs (AMD EPYC).", "VASP, optB88-vdW relaxation in a fixed cell for the elastic constants, 2 runs (5 atoms, 7×7×7 k-mesh, 1 step): 37 to 69 s each on 16 vCPUs (Intel Xeon).", "Together these used 28 vCPU-minutes."]}}